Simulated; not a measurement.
{"series": "exchange with a surface group, as the site's atoms change (reaction: H₂(g) + Cl* → H* + HCl(g); crystal: Si; face: (001)-2×1; cover of the other sites: Cl)", "what_changes": "the site's atoms", "about": "These values are gathered from the members' own records, and the series may have further members that aren't given here. A pair of members is compared in the methods that have both. The methods disagree on it if two put it in opposite orders, each by more than any stated margin, and it's otherwise too close to tell if one is within that margin. Signs are counted likewise. A percentage is null where the mean size is within the margin. Agreement between methods doesn't show that they're right.", "quantities": [{"quantity": "the barrier from the lowest earlier minimum on the surface to the saddle, in eV", "methods_and_checks": ["Plane-wave PAW DFT on slabs in the DFT code, with no zero-point terms. A learned potential proposed the structures, r²SCAN+rVV10 converged them, and any other method is a single point on those. This sort of step hasn't been checked against measurements. Where 17 of our saddles' energies from the gas were set against experiments, mostly for small molecules on silicon and metals, r²SCAN+rVV10 was off by 0.38 eV on average (70% of their mean size), and too low in 16. On the same structures the error was 0.30 eV (55%) in rev-vdW-DF2, 0.28 eV (51%) in RPBE. RPBE has no dispersion term, so can put a state that dispersion binds, as it does a large adsorbed molecule, far too high. The methods' agreement is therefore also counted without it. A value “on a cluster” is a hybrid's on the slab, corrected to the named method on a cluster that is cut from it, and so isn't independent of that hybrid's."], "members": [{"member": "at a surface Ge atom next to Ge", "r²SCAN+rVV10": 1.8, "CCSD(T) on a cluster": 1.95, "HSE06-D3(BJ)": 1.81, "rev-vdW-DF2": 1.74, "RPBE": 2.19, "ωB97M-V": 1.86}, {"member": "at a surface Ge atom next to Si", "note": "Its own record lists a doubt.", "r²SCAN+rVV10": 1.72, "CCSD(T) on a cluster": 1.96, "HSE06-D3(BJ)": 1.74, "rev-vdW-DF2": 1.63, "RPBE": 2.08, "ωB97M-V on a cluster": 1.82}, {"member": "at a surface Si atom", "r²SCAN+rVV10": 1.99, "CCSD(T) on a cluster": 2.16, "HSE06-D3(BJ)": 1.99, "rev-vdW-DF2": 1.94, "RPBE": 2.33, "ωB97M-V": 2.08}], "agreement": {"margin": 0.03, "all methods but CCSD(T) on a cluster and RPBE and ωB97M-V on a cluster": {"on_each_member's_sign": {"agree": 3, "disagree": 0}, "on_each_pair's_order": {"agree": 3, "disagree": 0}}, "all methods": {"on_each_member's_sign": {"agree": 3, "disagree": 0}, "on_each_pair's_order": {"agree": 2, "disagree": 0, "too_close_to_tell": 1}}, "HSE06-D3(BJ) against r²SCAN+rVV10": {"on_each_member's_sign": {"agree": 3, "disagree": 0}, "on_each_pair's_order": {"agree": 3, "disagree": 0}, "mean_difference": 0.01, "mean_absolute_difference_as_percent_of_the_mean_size": 0.5, "mean_absolute_difference_in_changes_between_members_as_percent_of_their_mean_size": 7.4}, "rev-vdW-DF2 against r²SCAN+rVV10": {"on_each_member's_sign": {"agree": 3, "disagree": 0}, "on_each_pair's_order": {"agree": 3, "disagree": 0}, "mean_difference": -0.0667, "mean_absolute_difference_as_percent_of_the_mean_size": 3.6, "mean_absolute_difference_in_changes_between_members_as_percent_of_their_mean_size": 14.8}, "ωB97M-V against r²SCAN+rVV10": {"on_each_member's_sign": {"agree": 2, "disagree": 0}, "on_each_pair's_order": {"agree": 1, "disagree": 0}, "mean_difference": 0.075, "mean_absolute_difference_as_percent_of_the_mean_size": 4.0, "mean_absolute_difference_in_changes_between_members_as_percent_of_their_mean_size": 15.8}, "CCSD(T) on a cluster against r²SCAN+rVV10": {"on_each_member's_sign": {"agree": 3, "disagree": 0}, "on_each_pair's_order": {"agree": 2, "disagree": 0, "too_close_to_tell": 1}, "mean_difference": 0.187, "mean_absolute_difference_as_percent_of_the_mean_size": 10.2, "mean_absolute_difference_in_changes_between_members_as_percent_of_their_mean_size": 33.3}, "RPBE against r²SCAN+rVV10": {"on_each_member's_sign": {"agree": 3, "disagree": 0}, "on_each_pair's_order": {"agree": 3, "disagree": 0}, "mean_difference": 0.363, "mean_absolute_difference_as_percent_of_the_mean_size": 19.8, "mean_absolute_difference_in_changes_between_members_as_percent_of_their_mean_size": 18.5}}}, {"quantity": "the largest rise on the whole way from the reactants to the products, any desorption included, in eV", "methods_and_checks": ["Plane-wave PAW DFT on slabs in the DFT code, with no zero-point terms. A learned potential proposed the structures, r²SCAN+rVV10 converged them, and any other method is a single point on those. This sort of step hasn't been checked against measurements. Where 17 of our saddles' energies from the gas were set against experiments, mostly for small molecules on silicon and metals, r²SCAN+rVV10 was off by 0.38 eV on average (70% of their mean size), and too low in 16. On the same structures the error was 0.30 eV (55%) in rev-vdW-DF2, 0.28 eV (51%) in RPBE. RPBE has no dispersion term, so can put a state that dispersion binds, as it does a large adsorbed molecule, far too high. The methods' agreement is therefore also counted without it. A value “on a cluster” is a hybrid's on the slab, corrected to the named method on a cluster that is cut from it, and so isn't independent of that hybrid's."], "members": [{"member": "at a surface Ge atom next to Ge", "r²SCAN+rVV10": 1.8, "CCSD(T) on a cluster": 1.95, "HSE06-D3(BJ)": 1.81, "rev-vdW-DF2": 1.74, "RPBE": 2.19, "ωB97M-V": 1.86}, {"member": "at a surface Ge atom next to Si", "note": "Its own record lists a doubt.", "r²SCAN+rVV10": 1.72, "CCSD(T) on a cluster": 1.96, "HSE06-D3(BJ)": 1.74, "rev-vdW-DF2": 1.63, "RPBE": 2.08, "ωB97M-V on a cluster": 1.82}, {"member": "at a surface Si atom", "r²SCAN+rVV10": 1.99, "CCSD(T) on a cluster": 2.16, "HSE06-D3(BJ)": 1.99, "rev-vdW-DF2": 1.94, "RPBE": 2.33, "ωB97M-V": 2.08}], "agreement": {"margin": 0.03, "all methods but CCSD(T) on a cluster and RPBE and ωB97M-V on a cluster": {"on_each_member's_sign": {"agree": 3, "disagree": 0}, "on_each_pair's_order": {"agree": 3, "disagree": 0}}, "all methods": {"on_each_member's_sign": {"agree": 3, "disagree": 0}, "on_each_pair's_order": {"agree": 2, "disagree": 0, "too_close_to_tell": 1}}, "HSE06-D3(BJ) against r²SCAN+rVV10": {"on_each_member's_sign": {"agree": 3, "disagree": 0}, "on_each_pair's_order": {"agree": 3, "disagree": 0}, "mean_difference": 0.01, "mean_absolute_difference_as_percent_of_the_mean_size": 0.5, "mean_absolute_difference_in_changes_between_members_as_percent_of_their_mean_size": 7.4}, "rev-vdW-DF2 against r²SCAN+rVV10": {"on_each_member's_sign": {"agree": 3, "disagree": 0}, "on_each_pair's_order": {"agree": 3, "disagree": 0}, "mean_difference": -0.0667, "mean_absolute_difference_as_percent_of_the_mean_size": 3.6, "mean_absolute_difference_in_changes_between_members_as_percent_of_their_mean_size": 14.8}, "ωB97M-V against r²SCAN+rVV10": {"on_each_member's_sign": {"agree": 2, "disagree": 0}, "on_each_pair's_order": {"agree": 1, "disagree": 0}, "mean_difference": 0.075, "mean_absolute_difference_as_percent_of_the_mean_size": 4.0, "mean_absolute_difference_in_changes_between_members_as_percent_of_their_mean_size": 15.8}, "CCSD(T) on a cluster against r²SCAN+rVV10": {"on_each_member's_sign": {"agree": 3, "disagree": 0}, "on_each_pair's_order": {"agree": 2, "disagree": 0, "too_close_to_tell": 1}, "mean_difference": 0.187, "mean_absolute_difference_as_percent_of_the_mean_size": 10.2, "mean_absolute_difference_in_changes_between_members_as_percent_of_their_mean_size": 33.3}, "RPBE against r²SCAN+rVV10": {"on_each_member's_sign": {"agree": 3, "disagree": 0}, "on_each_pair's_order": {"agree": 3, "disagree": 0}, "mean_difference": 0.363, "mean_absolute_difference_as_percent_of_the_mean_size": 19.8, "mean_absolute_difference_in_changes_between_members_as_percent_of_their_mean_size": 18.5}}}, {"quantity": "the saddle's energy from the gas, in eV", "methods_and_checks": ["Plane-wave PAW DFT on slabs in the DFT code, with no zero-point terms. A learned potential proposed the structures, r²SCAN+rVV10 converged them, and any other method is a single point on those. This sort of step hasn't been checked against measurements. Where 17 of our saddles' energies from the gas were set against experiments, mostly for small molecules on silicon and metals, r²SCAN+rVV10 was off by 0.38 eV on average (70% of their mean size), and too low in 16. On the same structures the error was 0.30 eV (55%) in rev-vdW-DF2, 0.28 eV (51%) in RPBE. RPBE has no dispersion term, so can put a state that dispersion binds, as it does a large adsorbed molecule, far too high. The methods' agreement is therefore also counted without it. A value “on a cluster” is a hybrid's on the slab, corrected to the named method on a cluster that is cut from it, and so isn't independent of that hybrid's."], "members": [{"member": "at a surface Ge atom next to Ge", "r²SCAN+rVV10": 1.77, "CCSD(T) on a cluster": 1.91, "HSE06-D3(BJ)": 1.76, "rev-vdW-DF2": 1.7, "RPBE": 2.2, "ωB97M-V": 1.82}, {"member": "at a surface Ge atom next to Si", "note": "Its own record lists a doubt.", "r²SCAN+rVV10": 1.69, "CCSD(T) on a cluster": 1.91, "HSE06-D3(BJ)": 1.69, "rev-vdW-DF2": 1.59, "RPBE": 2.09, "ωB97M-V on a cluster": 1.78}, {"member": "at a surface Si atom", "r²SCAN+rVV10": 1.96, "CCSD(T) on a cluster": 2.12, "HSE06-D3(BJ)": 1.94, "rev-vdW-DF2": 1.9, "RPBE": 2.34, "ωB97M-V": 2.04}], "agreement": {"margin": 0.03, "all methods but CCSD(T) on a cluster and RPBE and ωB97M-V on a cluster": {"on_each_member's_sign": {"agree": 3, "disagree": 0}, "on_each_pair's_order": {"agree": 3, "disagree": 0}}, "all methods": {"on_each_member's_sign": {"agree": 3, "disagree": 0}, "on_each_pair's_order": {"agree": 2, "disagree": 0, "too_close_to_tell": 1}}, "HSE06-D3(BJ) against r²SCAN+rVV10": {"on_each_member's_sign": {"agree": 3, "disagree": 0}, "on_each_pair's_order": {"agree": 3, "disagree": 0}, "mean_difference": -0.01, "mean_absolute_difference_as_percent_of_the_mean_size": 0.6, "mean_absolute_difference_in_changes_between_members_as_percent_of_their_mean_size": 7.4}, "rev-vdW-DF2 against r²SCAN+rVV10": {"on_each_member's_sign": {"agree": 3, "disagree": 0}, "on_each_pair's_order": {"agree": 3, "disagree": 0}, "mean_difference": -0.0767, "mean_absolute_difference_as_percent_of_the_mean_size": 4.2, "mean_absolute_difference_in_changes_between_members_as_percent_of_their_mean_size": 14.8}, "ωB97M-V against r²SCAN+rVV10": {"on_each_member's_sign": {"agree": 2, "disagree": 0}, "on_each_pair's_order": {"agree": 1, "disagree": 0}, "mean_difference": 0.065, "mean_absolute_difference_as_percent_of_the_mean_size": 3.5, "mean_absolute_difference_in_changes_between_members_as_percent_of_their_mean_size": 15.8}, "CCSD(T) on a cluster against r²SCAN+rVV10": {"on_each_member's_sign": {"agree": 3, "disagree": 0}, "on_each_pair's_order": {"agree": 2, "disagree": 0, "too_close_to_tell": 1}, "mean_difference": 0.173, "mean_absolute_difference_as_percent_of_the_mean_size": 9.6, "mean_absolute_difference_in_changes_between_members_as_percent_of_their_mean_size": 29.6}, "RPBE against r²SCAN+rVV10": {"on_each_member's_sign": {"agree": 3, "disagree": 0}, "on_each_pair's_order": {"agree": 3, "disagree": 0}, "mean_difference": 0.403, "mean_absolute_difference_as_percent_of_the_mean_size": 22.3, "mean_absolute_difference_in_changes_between_members_as_percent_of_their_mean_size": 18.5}}}, {"quantity": "the adsorption energy, in eV", "methods_and_checks": ["Plane-wave PAW DFT on slabs in the DFT code, with no zero-point terms. A learned potential proposed the structures, r²SCAN+rVV10 converged them, and any other method is a single point on those. This sort of step hasn't been checked against measurements. Where 17 of our saddles' energies from the gas were set against experiments, mostly for small molecules on silicon and metals, r²SCAN+rVV10 was off by 0.38 eV on average (70% of their mean size), and too low in 16. On the same structures the error was 0.30 eV (55%) in rev-vdW-DF2, 0.28 eV (51%) in RPBE. RPBE has no dispersion term, so can put a state that dispersion binds, as it does a large adsorbed molecule, far too high. The methods' agreement is therefore also counted without it. A value “on a cluster” is a hybrid's on the slab, corrected to the named method on a cluster that is cut from it, and so isn't independent of that hybrid's."], "members": [{"member": "at a surface Ge atom next to Ge", "r²SCAN+rVV10": -0.03, "CCSD(T) on a cluster": -0.04, "HSE06-D3(BJ)": -0.05, "rev-vdW-DF2": -0.04, "RPBE": 0.01, "ωB97M-V": -0.04}, {"member": "at a surface Ge atom next to Si", "note": "Its own record lists a doubt.", "r²SCAN+rVV10": -0.03, "CCSD(T) on a cluster": -0.04, "HSE06-D3(BJ)": -0.05, "rev-vdW-DF2": -0.04, "RPBE": 0.01, "ωB97M-V on a cluster": -0.04}, {"member": "at a surface Si atom", "r²SCAN+rVV10": -0.03, "CCSD(T) on a cluster": -0.04, "HSE06-D3(BJ)": -0.05, "rev-vdW-DF2": -0.04, "RPBE": 0.01, "ωB97M-V": -0.04}], "agreement": {"margin": 0.03, "all methods but CCSD(T) on a cluster and RPBE and ωB97M-V on a cluster": {"on_each_member's_sign": {"agree": 0, "disagree": 0, "too_close_to_tell": 3}, "on_each_pair's_order": {"agree": 0, "disagree": 0, "too_close_to_tell": 3}}, "all methods": {"on_each_member's_sign": {"agree": 0, "disagree": 0, "too_close_to_tell": 3}, "on_each_pair's_order": {"agree": 0, "disagree": 0, "too_close_to_tell": 3}}, "HSE06-D3(BJ) against r²SCAN+rVV10": {"on_each_member's_sign": {"agree": 0, "disagree": 0, "too_close_to_tell": 3}, "on_each_pair's_order": {"agree": 0, "disagree": 0, "too_close_to_tell": 3}, "mean_difference": -0.02, "mean_absolute_difference_as_percent_of_the_mean_size": null, "mean_absolute_difference_in_changes_between_members_as_percent_of_their_mean_size": null}, "rev-vdW-DF2 against r²SCAN+rVV10": {"on_each_member's_sign": {"agree": 0, "disagree": 0, "too_close_to_tell": 3}, "on_each_pair's_order": {"agree": 0, "disagree": 0, "too_close_to_tell": 3}, "mean_difference": -0.01, "mean_absolute_difference_as_percent_of_the_mean_size": null, "mean_absolute_difference_in_changes_between_members_as_percent_of_their_mean_size": null}, "ωB97M-V against r²SCAN+rVV10": {"on_each_member's_sign": {"agree": 0, "disagree": 0, "too_close_to_tell": 2}, "on_each_pair's_order": {"agree": 0, "disagree": 0, "too_close_to_tell": 1}, "mean_difference": -0.01, "mean_absolute_difference_as_percent_of_the_mean_size": null, "mean_absolute_difference_in_changes_between_members_as_percent_of_their_mean_size": null}, "CCSD(T) on a cluster against r²SCAN+rVV10": {"on_each_member's_sign": {"agree": 0, "disagree": 0, "too_close_to_tell": 3}, "on_each_pair's_order": {"agree": 0, "disagree": 0, "too_close_to_tell": 3}, "mean_difference": -0.01, "mean_absolute_difference_as_percent_of_the_mean_size": null, "mean_absolute_difference_in_changes_between_members_as_percent_of_their_mean_size": null}, "RPBE against r²SCAN+rVV10": {"on_each_member's_sign": {"agree": 0, "disagree": 0, "too_close_to_tell": 3}, "on_each_pair's_order": {"agree": 0, "disagree": 0, "too_close_to_tell": 3}, "mean_difference": 0.04, "mean_absolute_difference_as_percent_of_the_mean_size": null, "mean_absolute_difference_in_changes_between_members_as_percent_of_their_mean_size": null}}}, {"quantity": "the reaction energy, in eV", "methods_and_checks": ["Plane-wave PAW DFT on slabs in the DFT code, with no zero-point terms. A learned potential proposed the structures, r²SCAN+rVV10 converged them, and any other method is a single point on those. This sort of step hasn't been checked against measurements. Where 17 of our saddles' energies from the gas were set against experiments, mostly for small molecules on silicon and metals, r²SCAN+rVV10 was off by 0.38 eV on average (70% of their mean size), and too low in 16. On the same structures the error was 0.30 eV (55%) in rev-vdW-DF2, 0.28 eV (51%) in RPBE. RPBE has no dispersion term, so can put a state that dispersion binds, as it does a large adsorbed molecule, far too high. The methods' agreement is therefore also counted without it. A value “on a cluster” is a hybrid's on the slab, corrected to the named method on a cluster that is cut from it, and so isn't independent of that hybrid's."], "members": [{"member": "at a surface Ge atom next to Ge", "r²SCAN+rVV10": 0.53, "CCSD(T) on a cluster": 0.43, "HSE06-D3(BJ)": 0.5, "rev-vdW-DF2": 0.55, "RPBE": 0.29, "ωB97M-V": 0.45}, {"member": "at a surface Ge atom next to Si", "note": "Its own record lists a doubt.", "r²SCAN+rVV10": 0.54, "CCSD(T) on a cluster": 0.48, "HSE06-D3(BJ)": 0.52, "rev-vdW-DF2": 0.56, "RPBE": 0.31, "ωB97M-V on a cluster": 0.5}, {"member": "at a surface Si atom", "r²SCAN+rVV10": 0.78, "CCSD(T) on a cluster": 0.7, "HSE06-D3(BJ)": 0.75, "rev-vdW-DF2": 0.77, "RPBE": 0.49, "ωB97M-V": 0.73}], "agreement": {"margin": 0.03, "all methods but CCSD(T) on a cluster and RPBE and ωB97M-V on a cluster": {"on_each_member's_sign": {"agree": 3, "disagree": 0}, "on_each_pair's_order": {"agree": 2, "disagree": 0, "too_close_to_tell": 1}}, "all methods": {"on_each_member's_sign": {"agree": 3, "disagree": 0}, "on_each_pair's_order": {"agree": 2, "disagree": 0, "too_close_to_tell": 1}}, "HSE06-D3(BJ) against r²SCAN+rVV10": {"on_each_member's_sign": {"agree": 3, "disagree": 0}, "on_each_pair's_order": {"agree": 2, "disagree": 0, "too_close_to_tell": 1}, "mean_difference": -0.0267, "mean_absolute_difference_as_percent_of_the_mean_size": 4.3, "mean_absolute_difference_in_changes_between_members_as_percent_of_their_mean_size": 4.0}, "rev-vdW-DF2 against r²SCAN+rVV10": {"on_each_member's_sign": {"agree": 3, "disagree": 0}, "on_each_pair's_order": {"agree": 2, "disagree": 0, "too_close_to_tell": 1}, "mean_difference": 0.01, "mean_absolute_difference_as_percent_of_the_mean_size": 2.7, "mean_absolute_difference_in_changes_between_members_as_percent_of_their_mean_size": 12.0}, "ωB97M-V against r²SCAN+rVV10": {"on_each_member's_sign": {"agree": 2, "disagree": 0}, "on_each_pair's_order": {"agree": 1, "disagree": 0}, "mean_difference": -0.065, "mean_absolute_difference_as_percent_of_the_mean_size": 9.9, "mean_absolute_difference_in_changes_between_members_as_percent_of_their_mean_size": 12.0}, "CCSD(T) on a cluster against r²SCAN+rVV10": {"on_each_member's_sign": {"agree": 3, "disagree": 0}, "on_each_pair's_order": {"agree": 2, "disagree": 0, "too_close_to_tell": 1}, "mean_difference": -0.08, "mean_absolute_difference_as_percent_of_the_mean_size": 13.0, "mean_absolute_difference_in_changes_between_members_as_percent_of_their_mean_size": 16.0}, "RPBE against r²SCAN+rVV10": {"on_each_member's_sign": {"agree": 3, "disagree": 0}, "on_each_pair's_order": {"agree": 2, "disagree": 0, "too_close_to_tell": 1}, "mean_difference": -0.253, "mean_absolute_difference_as_percent_of_the_mean_size": 41.1, "mean_absolute_difference_in_changes_between_members_as_percent_of_their_mean_size": 24.0}}}]}